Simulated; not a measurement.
{"material": "amorphous SiO₂/largely crystalline HfO₂ with an oxide layer of 75% Gd and 25% Mg", "family": "dipole layers between amorphous silica and largely crystalline hafnia", "design": {"dopant": "Gd", "codopant": "Mg", "share": 25}, "added_cations_1e14_per_cm2": {"Gd": 5.44, "Mg": 1.81}, "method": "Learned potentials made this structure. NEP89 quenched the two films, and PET-MAD relaxed them, and then, with every mass set to 25 u, melted the middle of the stack at 5000 K, held it at 3200 K for 4.5 ps, cooled it to 1400 K in 9 ps and then to 100 K, and relaxed it. r²SCAN in VASP at 420 eV (PAW, Γ point, dipole correction) then relaxed it for up to 12 steps, towards 0.12 eV/Å. Atoms tagged 0 stayed where the potentials put them, and those tagged 2 moved as one body. A threshold shift is the vacuum step of a blank, which is the same stack with a layer of HfO₂, less this stack's. The learned potential is poor for open 4f shells, so it melted Y in place of Gd, and only the DFT relaxation tells the two apart. There Gd is trivalent, with its 4f electrons held in the core, so their levels are left out of the gap. Our DFT code has no PAW file of Eu, Gd or Yb with 4f in the core, so VASP calculated these cells. The undoped ones are our DFT code's.", "check_against_measurements": "This method missed its check: for six elements, differences between mean shifts were 0.32 V off, where 0.25 was allowed and predicting no change gives 0.44. That supports a large change's direction, and not its size. The other quantities are unchecked. Measured with Gd alone, in other stacks: about −0.35 V from a cap of unknown dose, though +0.11 V without the gate's silicon overlayer (Caraveo-Frescas et al., Applied Physics Letters, 2012).", "limits": "There is no silicon channel, gate metal or fixed charge, and the layer was put at the interface by hand. The potentials have no explicit long-range electrostatics. PET-MAD's energies favour large dipoles more than r²SCAN's do, so it probably exaggerates differences between layers. The slab's free faces can set its gap. The melt's height is fixed by an assumed volume for each oxide, which the added thickness mostly repeats.", "note": "This is one small glass. Its step scatters from glass to glass by 0.6 to 1.2 V, depending on the layer, so only the mean of many is a prediction. A state's shares are of its weight inside VASP's PAW spheres, and another division would give other shares.", "zero_of_the_shifts": "The blank only adds HfO₂ to HfO₂, which should shift nothing, yet its vacuum step lies 0.26 ± 0.05 V from that of the stack with no layer, for an unknown cause. So the zero of these shifts is unsure by about that much, and those from the blank were mostly more negative than the measured ones.", "threshold_shift_of_all_cells_V": {"mean": -0.456, "standard_error": 0.075, "cells": 126, "mean_from_the_stack_with_no_layer": -0.186}, "r2SCAN": {"vacuum_step_hafnia_less_silica_eV": -1.901, "slab_gap_eV": 3.865, "highest_filled_state_shares": {"Si": 0.01, "O": 0.95, "Hf": 0.04, "Mg": 0.0, "Gd": 0.0}, "lowest_empty_state_shares": {"Si": 0.0, "O": 0.14, "Hf": 0.86, "Mg": 0.0, "Gd": 0.0}, "threshold_shift_V": 0.428, "largest_force_left_eV_per_angstrom": 0.371, "dopants": {"Gd": {"effective_coordination_number": 5.72, "oxygen_bond_angstrom": 2.29, "share_of_its_oxygens_on_Si": 0.19, "share_of_its_oxygens_on_Hf": 0.88}, "Mg": {"effective_coordination_number": 3.23, "oxygen_bond_angstrom": 1.942, "share_of_its_oxygens_on_Si": 0.88, "share_of_its_oxygens_on_Hf": 0.25}}, "Si_O_Si_bridges": 42, "oxygens_on_one_Si": 12, "O_O_bonds": 0}, "structure_from_the_learned_potentials": {"cell_angstrom": [10.5, 10.5, 29.0], "elements": "Si Si O O O O O Si O O Si O O O Si O O O Si O O Si Si O O O O Si O O O O Si O Si O Si O Si O O O O O Si O Si Si Si O O Si Si O O O O O O Si O O O O O Si O Si Si O Si O O O O Hf O Hf Hf Hf O O O O O O Hf Hf Hf O O O Hf Hf Hf O O O O O Hf O O O O Hf Hf O O Hf O Hf O O O Hf Hf O O O Hf Hf O O Hf O Hf Hf O Hf O Hf O O O O O O O O O O O O O O O Mg Gd Mg O Gd O O Gd Gd O O Gd O Gd O O", "tags": "0001110101000000110010010001101100011110110111111000000001011011000101102221221221121121121221121121222211112222121212121211112221221111111122221111111111111111111", "positions_angstrom": [[7.484, 8.54, 6.282], [7.099, 0.85, 6.27], [1.597, 6.34, 5.939], [6.245, 1.617, 14.906], [4.177, 3.688, 10.197], [7.961, 8.62, 11.295], [4.735, 9.194, 8.948], [1.343, 8.122, 11.214], [6.748, 2.186, 5.404], [8.359, 0.567, 11.406], [2.865, 2.581, 6.406], [6.34, 3.605, 7.514], [8.898, 7.745, 6.328], [1.711, 3.65, 5.97], [1.023, 4.974, 6.581], [5.766, 0.5, 7.17], [4.097, 6.677, 14.188], [5.365, 4.913, 12.26], [5.43, 6.338, 6.045], [4.28, 2.982, 5.766], [5.924, 10.262, 11.869], [6.027, 9.98, 8.42], [9.657, 0.68, 8.1], [10.158, 2.444, 11.603], [5.428, 6.012, 7.66], [2.886, 7.628, 7.896], [1.308, 4.886, 8.183], [5.365, 6.234, 13.265], [1.157, 6.684, 10.455], [9.919, 5.189, 6.389], [6.642, 0.458, 9.529], [8.194, 2.519, 13.423], [6.574, 5.019, 8.297], [10.076, 2.051, 8.895], [5.82, 3.424, 5.973], [1.735, 2.873, 10.197], [6.818, 8.934, 12.442], [1.046, 6.193, 15.716], [0.658, 7.518, 16.566], [6.456, 7.503, 5.615], [6.305, 2.48, 11.296], [10.158, 4.549, 9.996], [7.07, 8.876, 7.83], [1.849, 7.969, 12.673], [5.574, 3.936, 10.933], [6.517, 4.768, 9.891], [9.826, 2.482, 13.188], [6.788, 0.949, 11.044], [9.086, 9.699, 10.755], [3.097, 2.569, 8.006], [2.08, 8.963, 5.81], [1.762, 10.338, 6.64], [2.645, 7.499, 6.291], [8.332, 1.097, 7.29], [2.472, 10.2, 8.084], [7.482, 9.965, 5.47], [10.321, 6.966, 8.34], [2.603, 8.873, 10.367], [4.007, 6.961, 5.602], [0.499, 5.779, 9.296], [3.755, 1.109, 10.177], [2.395, 1.121, 5.886], [9.315, 10.013, 9.18], [6.464, 5.913, 14.426], [0.201, 0.15, 6.97], [9.241, 6.435, 7.218], [7.943, 5.784, 7.91], [0.14, 2.97, 10.148], [3.154, 8.936, 8.818], [0.028, 9.115, 11.198], [3.202, 2.479, 9.631], [5.884, 4.93, 5.317], [5.694, 4.07, 21.666], [5.697, 7.57, 21.66], [8.222, 0.577, 21.86], [0.422, 7.623, 19.55], [8.219, 7.575, 21.857], [4.438, 0.57, 23.243], [5.487, 0.399, 19.516], [9.688, 4.073, 23.255], [2.968, 7.567, 21.85], [1.522, 4.229, 17.8], [3.976, 3.704, 18.546], [0.447, 0.583, 21.662], [7.143, 7.671, 17.81], [4.492, 5.965, 19.806], [4.439, 4.068, 23.249], [4.329, 0.878, 15.017], [8.05, 0.781, 14.737], [5.728, 2.322, 23.623], [3.591, 0.54, 13.333], [0.444, 4.07, 21.672], [9.688, 7.573, 23.244], [8.255, 5.769, 18.08], [0.433, 4.203, 19.521], [3.288, 2.316, 23.678], [1.66, 9.285, 20.076], [3.874, 2.748, 15.875], [0.48, 9.325, 23.606], [0.937, 10.234, 17.794], [1.856, 9.321, 22.139], [0.446, 7.569, 21.662], [2.972, 0.573, 21.853], [3.289, 9.318, 23.664], [9.357, 3.868, 18.357], [0.402, 0.4, 19.576], [5.585, 4.242, 19.553], [5.85, 7.627, 12.496], [8.538, 5.828, 23.677], [9.691, 0.574, 23.247], [5.699, 0.58, 21.664], [1.852, 2.32, 22.152], [1.686, 5.824, 20.011], [5.728, 9.321, 23.611], [4.515, 7.301, 17.518], [7.104, 5.823, 22.149], [0.587, 0.309, 15.868], [8.22, 4.074, 21.869], [6.702, 4.332, 17.842], [3.29, 5.823, 23.675], [5.665, 7.572, 19.419], [7.107, 9.325, 22.147], [1.268, 2.291, 19.856], [0.818, 2.149, 16.573], [8.304, 9.513, 18.191], [6.466, 2.331, 19.912], [4.437, 7.568, 23.239], [1.852, 5.818, 22.151], [8.541, 9.324, 23.675], [2.769, 2.388, 17.398], [0.478, 5.825, 23.623], [7.104, 2.324, 22.154], [1.719, 7.541, 17.875], [9.594, 9.092, 19.681], [6.928, 9.303, 19.975], [4.435, 9.156, 19.445], [7.008, 5.856, 19.923], [3.835, 0.967, 18.471], [9.112, 0.87, 18.904], [8.995, 10.229, 16.28], [8.54, 2.323, 23.683], [5.728, 5.822, 23.615], [0.48, 2.32, 23.626], [2.968, 4.069, 21.866], [7.341, 9.419, 13.904], [1.146, 8.714, 15.576], [8.551, 5.268, 16.167], [2.189, 7.193, 14.301], [7.831, 2.32, 18.024], [3.775, 10.384, 11.587], [9.712, 5.99, 19.523], [10.45, 4.104, 16.042], [2.618, 0.514, 16.114], [10.093, 1.014, 14.044], [3.16, 9.412, 17.624], [5.769, 7.712, 15.821], [6.708, 0.32, 17.916], [0.028, 3.683, 13.952], [7.148, 3.854, 14.978], [8.495, 2.452, 15.989], [3.081, 5.74, 18.212], [4.762, 9.556, 15.891], [9.773, 7.61, 17.434]]}, "structure_after_r2SCAN": {"cell_angstrom": [10.5, 10.5, 29.0], "elements": "Si Si O O O O O Si O O Si O O O Si O O O Si O O Si Si O O O O Si O O O O Si O Si O Si O Si O O O O O Si O Si Si Si O O Si Si O O O O O O Si O O O O O Si O Si Si O Si O O O O Hf O Hf Hf Hf O O O O O O Hf Hf Hf O O O Hf Hf Hf O O O O O Hf O O O O Hf Hf O O Hf O Hf O O O Hf Hf O O O Hf Hf O O Hf O Hf Hf O Hf O Hf O O O O O O O O O O O O O O O Mg Gd Mg O Gd O O Gd Gd O O Gd O Gd O O", "tags": "0001110101000000110010010001101100011110110111111000000001011011000101102221221221121121121221121121222211112222121212121211112221221111111122221111111111111111111", "positions_angstrom": [[7.484, 8.54, 6.282], [7.099, 0.85, 6.27], [1.597, 6.34, 5.939], [6.526, 1.365, 14.864], [4.266, 3.61, 10.165], [8.022, 8.5, 11.191], [4.735, 9.194, 8.948], [1.396, 8.086, 11.21], [6.748, 2.186, 5.404], [8.403, 0.436, 11.441], [2.865, 2.581, 6.406], [6.34, 3.605, 7.514], [8.898, 7.745, 6.328], [1.711, 3.65, 5.97], [1.023, 4.974, 6.581], [5.766, 0.5, 7.17], [4.246, 6.447, 14.142], [5.484, 4.745, 12.248], [5.43, 6.338, 6.045], [4.28, 2.982, 5.766], [5.994, 10.117, 11.872], [6.027, 9.98, 8.42], [9.657, 0.68, 8.1], [10.24, 2.262, 11.495], [5.428, 6.012, 7.66], [2.886, 7.628, 7.896], [1.308, 4.886, 8.183], [5.512, 6.051, 13.234], [1.189, 6.662, 10.444], [9.919, 5.189, 6.389], [6.679, 0.41, 9.542], [8.428, 2.331, 13.377], [6.574, 5.019, 8.297], [10.076, 2.051, 8.895], [5.82, 3.424, 5.973], [1.79, 2.921, 10.175], [6.914, 8.778, 12.377], [1.269, 5.945, 15.547], [0.968, 7.271, 16.422], [6.456, 7.503, 5.615], [6.376, 2.373, 11.309], [10.186, 4.527, 10.018], [7.07, 8.876, 7.83], [1.962, 7.942, 12.65], [5.663, 3.822, 10.905], [6.575, 4.709, 9.88], [10.053, 2.255, 13.09], [6.842, 0.838, 11.071], [9.138, 9.614, 10.721], [3.097, 2.569, 8.006], [2.08, 8.963, 5.81], [1.762, 10.338, 6.64], [2.645, 7.499, 6.291], [8.332, 1.097, 7.29], [2.472, 10.2, 8.084], [7.482, 9.965, 5.47], [10.321, 6.966, 8.34], [2.628, 8.862, 10.363], [4.007, 6.961, 5.602], [0.499, 5.766, 9.3], [3.736, 1.059, 10.171], [2.395, 1.121, 5.886], [9.355, 9.991, 9.166], [6.662, 5.736, 14.354], [0.201, 0.15, 6.97], [9.241, 6.435, 7.218], [7.943, 5.784, 7.91], [0.194, 2.95, 10.114], [3.154, 8.936, 8.818], [0.078, 9.064, 11.199], [3.234, 2.45, 9.621], [5.884, 4.93, 5.317], [6.123, 3.714, 21.472], [6.125, 7.214, 21.465], [8.65, 0.22, 21.666], [0.828, 7.3, 19.397], [8.647, 7.219, 21.663], [4.866, 0.214, 23.049], [5.869, 0.051, 19.354], [10.116, 3.716, 23.061], [3.396, 7.211, 21.656], [1.873, 3.911, 17.637], [4.301, 3.338, 18.478], [0.876, 0.227, 21.468], [7.547, 7.339, 17.707], [4.904, 5.631, 19.592], [4.868, 3.712, 23.055], [4.586, 0.679, 14.924], [8.326, 0.566, 14.623], [6.156, 1.966, 23.429], [3.665, 0.459, 13.306], [0.872, 3.714, 21.478], [10.116, 7.217, 23.05], [8.593, 5.418, 17.968], [0.824, 3.891, 19.342], [3.717, 1.96, 23.484], [2.077, 8.95, 19.879], [4.17, 2.516, 15.838], [0.908, 8.969, 23.412], [1.242, 9.885, 17.63], [2.284, 8.965, 21.945], [0.874, 7.213, 21.467], [3.4, 0.217, 21.659], [3.717, 8.962, 23.47], [9.69, 3.547, 18.259], [0.786, 0.056, 19.41], [5.939, 3.88, 19.386], [5.98, 7.456, 12.47], [8.966, 5.472, 23.483], [10.12, 0.218, 23.053], [6.127, 0.224, 21.47], [2.28, 1.964, 21.958], [2.093, 5.489, 19.826], [6.156, 8.965, 23.417], [4.941, 7.086, 17.379], [7.532, 5.467, 21.954], [0.892, 0.038, 15.725], [8.648, 3.717, 21.675], [7.014, 3.988, 17.648], [3.718, 5.467, 23.481], [6.054, 7.254, 19.256], [7.535, 8.969, 21.953], [1.668, 1.955, 19.634], [1.094, 1.822, 16.499], [8.732, 9.15, 18.09], [6.834, 1.982, 19.739], [4.865, 7.212, 23.044], [2.28, 5.461, 21.957], [8.969, 8.968, 23.481], [3.068, 2.055, 17.348], [0.907, 5.469, 23.429], [7.532, 1.968, 21.96], [2.059, 7.204, 17.699], [10.01, 8.761, 19.588], [7.352, 8.954, 19.819], [4.841, 8.827, 19.342], [7.405, 5.478, 19.763], [4.221, 0.64, 18.354], [9.484, 0.502, 18.804], [9.309, 10.01, 16.144], [8.968, 1.967, 23.488], [6.156, 5.466, 23.421], [0.908, 1.964, 23.432], [3.397, 3.713, 21.672], [7.516, 9.203, 13.835], [1.48, 8.466, 15.444], [8.857, 5.01, 16.055], [2.391, 6.979, 14.163], [8.211, 1.929, 17.857], [3.806, 10.312, 11.562], [10.131, 5.68, 19.297], [10.771, 3.81, 15.883], [2.926, 0.27, 16.052], [10.338, 0.772, 13.903], [3.522, 9.084, 17.478], [6.243, 7.6, 15.688], [7.077, -0.099, 17.758], [0.367, 3.415, 13.792], [7.332, 3.64, 14.98], [8.842, 2.225, 15.832], [3.506, 5.417, 17.948], [5.052, 9.351, 15.713], [10.101, 7.426, 17.298]]}, "run_times": ["melt and quench of 2 cells with the learned potential PET-MAD, 64 runs (163 atoms): 2,871 to 4,697 s each on 4 vCPUs (AMD EPYC).", "r²SCAN relaxation in VASP, 126 runs (163 atoms): 988 to 4,144 s each on 16 vCPUs (AMD EPYC, Intel Xeon).", "HSE06 single point in VASP, 4 runs (163 atoms): 1,244 to 1,640 s each on 16 vCPUs (AMD EPYC, Intel Xeon)."]}